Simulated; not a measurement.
{"formula": "La4AsSeS2", "space_group": "P2/m", "property": "Bader charges", "method": {"name": "r²SCAN+rVV10, with Bader's analysis of the density", "program": "our DFT code", "known_error": "In our tests on over 100 crystals, our DFT code's and VASP's mean charges of an element differed by 0.01 e in the median, and by about 0.3 e at most, in perchlorates, where our DFT code's match a calculation with all the electrons."}, "notes": ["A Bader charge is not an oxidation state: in a salt it's usually smaller, and in an alloy it also counts how the atoms share the space.", "Our own script averages the atoms' charges, and gives any maximum of the density on a bond between two like atoms of a non-metal or metalloid to those atoms.", "Electrons between the atoms, as in an electride, count as an atom's unless the density has a maximum there."], "values": {"mean_charges_e": {"La": 1.59, "As": -1.79, "Se": -1.46, "S": -1.56}, "mean_basin_volumes_Å3": {"La": 22.9, "As": 34.0, "Se": 32.6, "S": 28.8}}, "structure": {"cell": {"a": 7.333, "b": 4.244, "c": 7.353, "beta": 109.44}, "sites": [["La", "2m", 0.2618, 0, 0.7589], ["La", "2n", 0.2577, 0.5, 0.248], ["As", "1a", 0, 0, 0], ["Se", "1f", 0, 0.5, 0.5], ["S", "1e", 0.5, 0.5, 0], ["S", "1g", 0.5, 0, 0.5]], "relaxed_in": "r²SCAN+rVV10", "starting_structure": "a calculated one from the Alexandria database"}, "ground_state": {"method": "r²SCAN+rVV10", "program": "our DFT code", "energy_above_hull_meV_per_atom": 10, "magnetic_order": "none"}, "run_times": {"this_property": ["Our DFT code, r²SCAN+rVV10 single point with Bader charges (8 atoms, 384 k-points): 17 s on 16 vCPUs (AMD EPYC)."]}}